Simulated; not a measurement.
{"material": "amorphous B₀.₆Al₀.₄O₁.₅ on Si", "family": "amorphous insulators on silicon, germanium and other cubic channels", "design": {"channel": "Si", "host": "B", "guest": "Al", "share": 0.4, "nitrogen": 0}, "what": "one cell of amorphous B₀.₆Al₀.₄O₁.₅", "formula": "Al20B30O75", "method": "Quenched from the melt with the learned potential PET-MAD, which also gave the vibrations, and relaxed with its cell in r²SCAN (our DFT code). The gap with vibrations is from one snapshot, so its difference from the gap at rest is noisy. A gap is at Γ. It passes over one filled level for every 20 anions, and up to as many empty ones that are spread over fewer than ten atoms. The optical permittivity is from r²SCAN in VASP.", "check_against_measurements": {"summary": "This method failed its check, against internal photoemission from one group on 12 channels and photoemission from seven groups on silicon. Between channels, a change in the insulator's conduction edge over the channel's valence edge was 0.68 eV off (root mean square), where 0.5 was allowed and predicting no change gives 0.70. A change of insulator was 0.69 eV off for electrons, against 0.64, and 0.87 for holes, against 0.92. Without silica, both were about twice as far off as predicting no change. Against internal photoemission, the conduction edges of insulators other than silica lay 0.5 eV too low on silicon, on average, and 0.5 eV too high on germanium. Barriers for holes were 0.7 eV too high on average, and Al₂O₃'s and HfO₂'s on silicon 0.9 to 2.3 eV too high. Nine of the alloy channels weren't compared, SiGe among them. The channel's gap, which the barrier for electrons subtracts, is unchecked, as are the density, the permittivity and the bonds.", "properties": {}}, "caveats": ["By our own rule, a cell is partly crystallised if its cations' strongest Bragg peak is over half a perfect crystal's. Glassy ones have 0.15 to 0.4 of it, and some lie between.", "The hybrid's gaps of these glasses can miss those of real films by about 2 eV either way. Silica's is 9.9 eV against a measured 8.9 (Afanas'ev and Stesmans, 2000)."], "quench_ps": 14.1, "partly_crystallised": false, "density_g_cm3": 2.1, "optical_permittivity_zz": 2.191, "gap_ev": {"r2scan": 5.342, "hse06": 6.46, "dielectric_dependent_pbe0": 9.324, "dielectric_dependent_pbe0_with_vibrations": 8.82}, "cations": {"Al": {"anions_around": 4.25, "median_bond_angstrom": 1.78}, "B": {"anions_around": 3.033, "median_bond_angstrom": 1.371}}, "largest_force_left_ev_angstrom": 0.026, "structure_from_learned_potential": {"lattice_angstrom": [[11.791, 0.0, 0.0], [0.0, 11.791, 0.0], [0.0, 0.0, 11.791]], "sites_fractional": [["B", 0.5032, 0.1264, 0.0418], ["O", 0.7149, 0.4144, 0.4844], ["O", 0.4054, 0.5624, 0.4062], ["O", 0.7869, 0.4252, 0.9896], ["O", 0.4514, 0.6097, 0.2138], ["O", 0.7386, 0.805, 0.4722], ["O", 0.6731, 0.6629, 0.305], ["B", 0.7958, 0.6938, 0.2946], ["O", 0.9622, 0.861, 0.8879], ["O", 0.6515, 0.1348, 0.2911], ["O", 0.2763, 0.9357, 0.8467], ["O", 0.4962, 0.1328, 0.5897], ["O", 0.1079, 0.3009, 0.3624], ["O", 0.5022, 0.7918, 0.4231], ["B", 0.9945, 0.7712, 0.9552], ["O", 0.105, 0.0616, 0.7383], ["B", 0.4502, 0.8876, 0.3983], ["Al", 0.4113, 0.3843, 0.6531], ["B", 0.1377, 0.4067, 0.3929], ["B", 0.6089, 0.372, 0.5042], ["O", 0.2038, 0.4425, 0.4737], ["B", 0.0989, 0.9827, 0.6456], ["B", 0.2677, 0.1515, 0.2987], ["Al", 0.6137, 0.6015, 0.1739], ["B", 0.3754, 0.5661, 0.2984], ["B", 0.8175, 0.4951, 0.08], ["Al", 0.2934, 0.5555, 0.5146], ["O", 0.8701, 0.6224, 0.3371], ["O", 0.995, 0.1493, 0.4345], ["Al", 0.7993, 0.2433, 0.753], ["Al", 0.1761, 0.6453, 0.044], ["Al", 0.2794, 0.2127, 0.0516], ["O", 0.7574, 0.6033, 0.084], ["O", 0.9925, 0.9846, 0.606], ["B", 0.7995, 0.3543, 0.43], ["B", 0.8953, 0.9534, 0.9078], ["Al", 0.5859, 0.0492, 0.6761], ["O", 0.1868, 0.9006, 0.2594], ["O", 0.268, 0.9586, 0.0475], ["O", 0.1037, 0.7544, 0.9776], ["B", 0.424, 0.6434, 0.1002], ["O", 0.7783, 0.2296, 0.4254], ["Al", 0.4428, 0.2059, 0.4591], ["O", 0.7786, 0.0018, 0.4755], ["B", 0.7778, 0.8929, 0.2248], ["O", 0.7199, 0.759, 0.9598], ["Al", 0.9328, 0.4978, 0.2981], ["O", 0.2403, 0.1346, 0.181], ["O", 0.6645, 0.1387, 0.7688], ["O", 0.1209, 0.6373, 0.183], ["B", 0.7978, 0.6943, 0.0092], ["Al", 0.3414, 0.9538, 0.7157], ["O", 0.74, 0.3719, 0.7156], ["Al", 0.8668, 0.116, 0.4936], ["Al", 0.6244, 0.7183, 0.4441], ["O", 0.2231, 0.6835, 0.5094], ["O", 0.611, 0.457, 0.1696], ["O", 0.6646, 0.9035, 0.2271], ["O", 0.5853, 0.1125, 0.959], ["B", 0.4023, 0.1936, 0.6597], ["O", 0.4951, 0.0392, 0.1257], ["O", 0.897, 0.3957, 0.3978], ["Al", 0.4109, 0.9123, 0.0847], ["B", 0.2923, 0.8766, 0.2888], ["O", 0.5636, 0.727, 0.7842], ["O", 0.8567, 0.9763, 0.016], ["O", 0.8879, 0.4636, 0.1605], ["O", 0.2371, 0.1168, 0.9317], ["B", 0.7083, 0.2215, 0.3278], ["Al", 0.5296, 0.8287, 0.6661], ["O", 0.9471, 0.2356, 0.7981], ["O", 0.4848, 0.8602, 0.9752], ["O", 0.4946, 0.9903, 0.376], ["O", 0.4941, 0.9579, 0.747], ["O", 0.1963, 0.9249, 0.6184], ["B", 0.6618, 0.3584, 0.179], ["O", 0.3579, 0.515, 0.6404], ["O", 0.8679, 0.0241, 0.8229], ["Al", 0.2106, 0.157, 0.7846], ["O", 0.7116, 0.3255, 0.2773], ["B", 0.0912, 0.1895, 0.3936], ["O", 0.1823, 0.1182, 0.3707], ["O", 0.5878, 0.6884, 0.5972], ["B", 0.7345, 0.3235, 0.9968], ["O", 0.1431, 0.2838, 0.7841], ["O", 0.3249, 0.8808, 0.4056], ["O", 0.3829, 0.8579, 0.2193], ["B", 0.1331, 0.4064, 0.9829], ["O", 0.6429, 0.9247, 0.605], ["B", 0.9161, 0.9931, 0.1142], ["O", 0.3262, 0.6662, 0.0544], ["O", 0.1505, 0.5175, 0.98], ["Al", 0.5739, 0.7545, 0.9392], ["O", 0.5327, 0.6523, 0.0495], ["O", 0.0341, 0.3625, 0.9313], ["B", 0.0409, 0.2968, 0.8381], ["O", 0.0272, 0.0231, 0.1123], ["O", 0.5495, 0.3058, 0.4361], ["O", 0.8488, 0.161, 0.6349], ["O", 0.676, 0.2861, 0.0875], ["O", 0.6408, 0.5445, 0.7393], ["O", 0.3222, 0.1069, 0.6978], ["O", 0.8257, 0.7864, 0.2341], ["O", 0.7335, 0.2484, 0.9044], ["B", 0.726, 0.9103, 0.5148], ["Al", 0.5778, 0.0167, 0.2555], ["O", 0.0859, 0.4915, 0.3149], ["B", 0.5984, 0.645, 0.7053], ["Al", 0.2655, 0.8158, 0.5356], ["O", 0.3843, 0.8354, 0.6262], ["Al", 0.9523, 0.0854, 0.72], ["O", 0.4316, 0.2702, 0.7476], ["O", 0.9117, 0.6964, 0.9981], ["O", 0.5673, 0.4059, 0.6122], ["B", 0.6516, 0.1622, 0.8826], ["O", 0.8549, 0.9806, 0.2125], ["O", 0.4256, 0.2076, 0.038], ["B", 0.6562, 0.44, 0.6905], ["B", 0.259, 0.9986, 0.9364], ["Al", 0.1616, 0.0003, 0.1564], ["O", 0.3567, 0.2685, 0.566], ["O", 0.3705, 0.1848, 0.3318], ["B", 0.1625, 0.5591, 0.2503], ["O", 0.205, 0.3332, 0.0373], ["O", 0.274, 0.5271, 0.2572]]}, "structure_after_r2scan": {"lattice_angstrom": [[11.552, -0.097, 0.027], [-0.097, 12.005, -0.185], [0.027, -0.185, 11.772]], "sites_fractional": [["B", 0.5059, 0.123, 0.0471], ["O", 0.7166, 0.4134, 0.4923], ["O", 0.4164, 0.5689, 0.4074], ["O", 0.7861, 0.4278, 0.9907], ["O", 0.4561, 0.6171, 0.214], ["O", 0.7413, 0.8105, 0.4677], ["O", 0.6769, 0.6674, 0.304], ["B", 0.8015, 0.7001, 0.2963], ["O", 0.9676, 0.8521, 0.8853], ["O", 0.6539, 0.138, 0.2862], ["O", 0.2727, 0.9376, 0.8435], ["O", 0.4973, 0.1327, 0.5903], ["O", 0.1057, 0.3031, 0.3576], ["O", 0.5031, 0.7988, 0.4194], ["B", 0.0004, 0.7645, 0.9502], ["O", 0.0992, 0.059, 0.7381], ["B", 0.4484, 0.8908, 0.3973], ["Al", 0.4035, 0.3798, 0.6539], ["B", 0.1386, 0.408, 0.3886], ["B", 0.6091, 0.368, 0.5105], ["O", 0.2096, 0.4419, 0.4688], ["B", 0.0931, 0.9791, 0.6446], ["B", 0.2681, 0.154, 0.2978], ["Al", 0.6173, 0.6043, 0.1726], ["B", 0.3825, 0.5735, 0.3004], ["B", 0.8183, 0.4982, 0.0815], ["Al", 0.2987, 0.5555, 0.5141], ["O", 0.8765, 0.631, 0.3388], ["O", 0.998, 0.1607, 0.4512], ["Al", 0.7944, 0.2473, 0.7535], ["Al", 0.1738, 0.6388, 0.0445], ["Al", 0.2796, 0.2113, 0.0538], ["O", 0.7602, 0.605, 0.0842], ["O", 0.9854, 0.9796, 0.6037], ["B", 0.802, 0.3581, 0.4325], ["B", 0.8949, 0.9399, 0.9047], ["Al", 0.5861, 0.0502, 0.6743], ["O", 0.1817, 0.9095, 0.2582], ["O", 0.2685, 0.961, 0.0449], ["O", 0.1113, 0.7471, 0.9735], ["B", 0.4258, 0.6433, 0.0995], ["O", 0.7821, 0.235, 0.4223], ["Al", 0.4443, 0.1991, 0.4592], ["O", 0.7744, 0.0069, 0.4668], ["B", 0.781, 0.8932, 0.2264], ["O", 0.7233, 0.751, 0.9553], ["Al", 0.9324, 0.5044, 0.3008], ["O", 0.2364, 0.1366, 0.181], ["O", 0.6613, 0.1403, 0.7718], ["O", 0.1199, 0.6353, 0.1854], ["B", 0.8009, 0.6896, 0.0058], ["Al", 0.338, 0.9533, 0.7119], ["O", 0.7397, 0.3764, 0.7227], ["Al", 0.8621, 0.1217, 0.4925], ["Al", 0.6234, 0.7227, 0.4411], ["O", 0.2253, 0.6792, 0.5086], ["O", 0.6124, 0.4625, 0.177], ["O", 0.6655, 0.9036, 0.2293], ["O", 0.5895, 0.1098, 0.9638], ["B", 0.3981, 0.1917, 0.6592], ["O", 0.4964, 0.0365, 0.127], ["O", 0.8985, 0.4048, 0.3993], ["Al", 0.4107, 0.9114, 0.083], ["B", 0.2874, 0.8797, 0.2865], ["O", 0.5635, 0.7293, 0.7799], ["O", 0.8526, 0.9603, 0.0136], ["O", 0.8864, 0.4679, 0.1634], ["O", 0.2364, 0.1157, 0.9325], ["B", 0.7081, 0.2263, 0.326], ["Al", 0.531, 0.8317, 0.666], ["O", 0.9418, 0.2284, 0.8006], ["O", 0.4858, 0.8543, 0.9753], ["O", 0.4922, 0.9934, 0.3768], ["O", 0.4932, 0.9603, 0.7457], ["O", 0.1918, 0.9209, 0.6171], ["B", 0.6597, 0.3641, 0.1836], ["O", 0.3593, 0.5107, 0.6387], ["O", 0.865, 0.0082, 0.8217], ["Al", 0.2084, 0.1532, 0.7862], ["O", 0.7082, 0.3297, 0.2809], ["B", 0.092, 0.1968, 0.3981], ["O", 0.1823, 0.1258, 0.3731], ["O", 0.5888, 0.6929, 0.5919], ["B", 0.7322, 0.3278, 0.9992], ["O", 0.1423, 0.2782, 0.7888], ["O", 0.3204, 0.8799, 0.4039], ["O", 0.3785, 0.8587, 0.2155], ["B", 0.1322, 0.3991, 0.9898], ["O", 0.6455, 0.9279, 0.6035], ["B", 0.9153, 0.9885, 0.1086], ["O", 0.326, 0.661, 0.0543], ["O", 0.1464, 0.509, 0.9854], ["Al", 0.5749, 0.7506, 0.9366], ["O", 0.5355, 0.6504, 0.0463], ["O", 0.0307, 0.3497, 0.9411], ["B", 0.0381, 0.2881, 0.8437], ["O", 0.0273, 0.0234, 0.1003], ["O", 0.5517, 0.2999, 0.4402], ["O", 0.8388, 0.1566, 0.6371], ["O", 0.6724, 0.2929, 0.0899], ["O", 0.6465, 0.5522, 0.7291], ["O", 0.3191, 0.1032, 0.6949], ["O", 0.8316, 0.7904, 0.2358], ["O", 0.731, 0.2522, 0.9067], ["B", 0.7271, 0.9148, 0.5096], ["Al", 0.5803, 0.0173, 0.257], ["O", 0.0879, 0.4915, 0.3143], ["B", 0.6004, 0.6493, 0.6982], ["Al", 0.2625, 0.8125, 0.533], ["O", 0.3836, 0.8353, 0.6231], ["Al", 0.9426, 0.079, 0.7203], ["O", 0.422, 0.2704, 0.749], ["O", 0.9169, 0.6901, 0.9928], ["O", 0.5651, 0.4009, 0.6183], ["B", 0.6517, 0.1624, 0.8866], ["O", 0.8587, 0.9807, 0.2107], ["O", 0.4285, 0.2032, 0.045], ["B", 0.6575, 0.4435, 0.6919], ["B", 0.2576, 0.9998, 0.935], ["Al", 0.16, 0.0028, 0.1534], ["O", 0.3529, 0.2615, 0.565], ["O", 0.3752, 0.1835, 0.3282], ["B", 0.1641, 0.5613, 0.2521], ["O", 0.2089, 0.3314, 0.0414], ["O", 0.278, 0.5353, 0.2612]]}, "run_times": ["r²SCAN and HSE06 on the channel's crystal in our DFT code (8 atoms): 26 s on 16 vCPUs (Intel Xeon).", "melt, quench and vibrations of the glass with PET-MAD, 6 runs (125 atoms): 2,730 to 4,845 s each on 4 vCPUs (AMD EPYC).", "r²SCAN relaxation of the glass in our DFT code, 6 runs (125 atoms): 120 to 436 s each on 16 vCPUs (AMD EPYC, Intel Xeon).", "levels of the glass in our DFT code, once with HSE06 and twice with dielectric-dependent PBE0, 6 runs (125 atoms): 251 to 324 s each on 16 vCPUs (AMD EPYC, Intel Xeon).", "melt and quench of the insulator on the channel with PET-MAD, 10 runs (249 atoms): 759 to 1,491 s each on 16 vCPUs (AMD EPYC, Intel Xeon).", "r²SCAN relaxation of the stack in our DFT code, 10 runs (249 atoms): 103 to 254 s each on 16 vCPUs (AMD EPYC, Intel Xeon)."]}